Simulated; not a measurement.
{"formula": "Pt2SnBi3", "space_group": "Pm", "property": "relaxed structure and formation energy", "method": {"name": "r²SCAN+rVV10", "program": "dft"}, "notes": ["A learned potential took the relaxation's first steps, and DFT finished it. No distortion of lower symmetry was looked for, except any that an order of spins or orbitals brings, so the crystal may be unstable against one.", "The values with spin–orbit coupling rest on a further run, with no atom moved. All the others leave it out. In our tests on four compounds of Pb, formation energies lay 0.12 eV per atom below measured enthalpies on average without the coupling, and 0.03 below with it.", "The hull is built from a list of measured and predicted phases of these elements, in the same method. Most of those were relaxed by a learned potential and then loosely by DFT, which in a few left the potential's cell as it was.", "In our tests the cohesive energies of 22 transition metals missed by 0.4 eV per atom on average, and a compound carries its elements' errors in proportion.", "Without spin–orbit coupling, which lowers free atoms of Tl, Pb, Bi and Po, the cohesive energy is too high.", "The states at the Fermi level are averaged over about 0.1 eV.", "A label such as Pt1 counts that element's sites, in the structure's order.", "The formation energy is relative to fcc Pt, grey Sn and rhombohedral Bi.", "Our list of phases has no other structure of this formula, so none was compared."], "structure": {"cell": {"a": 5.571, "b": 4.038, "c": 6.805, "beta": 90.51}, "sites": [["Pt", "1a", 0, 0, 0], ["Pt", "1b", 0.4872, 0.5, 0.4896], ["Sn", "1a", 0.2134, 0, 0.3521], ["Bi", "1a", 0.7946, 0, 0.6247], ["Bi", "1b", 0.2842, 0.5, 0.8536], ["Bi", "1b", 0.7097, 0.5, 0.1335]], "relaxed_in": "r²SCAN+rVV10", "before_relaxation": {"source": "a calculated one, made by putting other elements into a structure from the Materials Project or the Crystallography Open Database and relaxing it with the learned potential PET-OMat", "space_group": "Pm", "cell": {"a": 5.686, "b": 4.106, "c": 6.879, "beta": 90.69}, "sites": [["Pt", "1a", 0, 0, 0], ["Pt", "1b", 0.4878, 0.5, 0.4893], ["Sn", "1a", 0.2162, 0, 0.3517], ["Bi", "1a", 0.7911, 0, 0.6251], ["Bi", "1b", 0.2793, 0.5, 0.8519], ["Bi", "1b", 0.7097, 0.5, 0.1312]]}}, "values": {"formation_energy_eV_per_atom": -0.321, "energy_above_hull_meV_per_atom": 21, "cohesive_energy_eV_per_atom": 4.21, "band_gap_eV": 0.0, "states_at_fermi_level_per_eV_per_atom": 0.28, "unenhanced_sommerfeld_coefficient_mJ_per_K2_per_mol_of_atoms": 0.66, "density_g_per_cm3": 12.32, "volume_Å3_per_atom": 25.52, "magnetic_order": "none", "formation_energy_with_spin_orbit_eV_per_atom": -0.263, "band_gap_with_spin_orbit_eV": 0.0, "states_at_fermi_level_with_spin_orbit_per_eV_per_atom": 0.27, "dimensions_of_bonding": 3, "is_polar": true, "nearest_neighbours_Å": {"Pt–Sn": 2.67, "Pt–Bi": 2.73}, "neighbours": {"Pt1": "1 Sn at 2.67 Å and 5 Bi (2 at 2.75, 2 at 2.76 and 1 at 2.79 Å)", "Pt2": "2 Sn at 2.69 Å and 4 Bi (2 at 2.73 and 2 at 2.80 Å)", "Sn": "3 Pt (1 at 2.67 and 2 at 2.69 Å) and 1 Bi at 2.99 Å", "Bi1": "3 Pt (1 at 2.79 and 2 at 2.80 Å) and 1 Sn at 2.99 Å", "Bi2": "3 Pt (1 at 2.73 and 2 at 2.76 Å) and 1 Bi at 3.03 Å", "Bi3": "3 Pt (1 at 2.73 and 2 at 2.75 Å) and 1 Bi at 3.03 Å"}, "lowest_mixture_of_other_formulas": [{"formula": "PtBi2", "space_group": "Pbca", "share_of_atoms": 0.5, "formation_energy_eV_per_atom": -0.274, "structure_is_from": "the Materials Project"}, {"formula": "PtSn", "space_group": "P6_3/mmc", "share_of_atoms": 0.333, "formation_energy_eV_per_atom": -0.615, "structure_is_from": "the Materials Project"}, {"formula": "Bi", "share_of_atoms": 0.167}], "energy_above_that_mixture_meV_per_atom": 21}, "notes_on_the_results": {"notes": ["No lower state came from starting with parallel spins."], "on_the_method": {"known_error": "On compounds with a large volume per atom in our tests, it missed measured formation enthalpies by 0.06 eV per atom and volumes by 1.7% on average. Its competing phases and elements may have used any of our builds. Put on one zero, their energies agreed within 0.13 meV per atom in nine of ten, but about one magnetic run in fifty ended in another state."}}, "run_times": {"relaxation_and_ground_state": ["r²SCAN+rVV10 single point, 4 runs (6 atoms): from 13 s (210 k-points, light settings) to 21 s (210 k-points, spin-polarised, light settings) on 4 vCPUs (AMD EPYC), summing to 68 s.", "r²SCAN+rVV10 single point (6 atoms, 560 k-points): 10 s on 16 vCPUs (AMD EPYC).", "r²SCAN+rVV10 relaxation, 2 runs (6 atoms): 14 s (240 k-points, 7 steps) and 23 s (560 k-points, 5 steps) on 16 vCPUs (AMD EPYC).", "r²SCAN+rVV10 single point with band energies (6 atoms, 280 k-points, bands at 393 k-points): 14 s on 16 vCPUs (AMD EPYC).", "r²SCAN+rVV10 single point with density of states (6 atoms, 144 k-points, 1,152-point k-mesh for the density of states): 13 s on 16 vCPUs (AMD EPYC).", "r²SCAN+rVV10+SOC single point with density of states (6 atoms, 144 k-points, 1,152-point k-mesh for the density of states): 56 s on 16 vCPUs (AMD EPYC).", "Together these used 39 vCPU-minutes."]}}